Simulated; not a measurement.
{"formula": "RbLiSO4", "space_group": "P2_1/c", "property": "Seebeck coefficient against doping and temperature", "of": {"carriers": "electrons"}, "method": {"name": "Boltzmann equation at a constant relaxation time, on HSE06's bands with spin–orbit coupling, as our own script fitted them to its levels and r²SCAN's", "program": "The DFT code and BoltzTraP2 26.3.1", "known_error": "In our only tests with gaps over 1 eV in r²SCAN, on three oxides and TiCoSb, whose gaps reach 2.2 eV, it fell short of all 14 measured coefficients, typically by a third. Our checks add no k-points between the lines that a note describes, so a value can occasionally be off by several times what they show, above all where many bands cross near an edge, as in a supercell."}, "notes": ["Each mass is that of one parabolic band with as many electrons and the same conductivity or Seebeck coefficient.", "The values without an axis are for grains of all orientations side by side. In so low a symmetry the axes are the conductivity's principal ones, which are found anew at each doping and temperature.", "While one sign of carrier conducts, the coefficient depends on how the relaxation time changes with energy, and not on its length. The second set of values has scattering in proportion to the density of states, which in doped crystals missed measurements by more, nearly always falling short, and sometimes had the wrong sign.", "The highest power factor is sought among the dopings of 10¹⁷ to 10²¹ per cm³ that give the coefficient the carriers' own sign, and leave the Fermi level within 0.5 eV of the gap.", "Doping only moves the Fermi level in the static crystal's bands, which is crude at 10²¹ per cm³. Phonon drag and polarons are left out, and whether the crystal can be so doped or so heated isn't calculated.", "The remaining notes are on the crystal's structure and ground state.", "The gap in r²SCAN is typically 20 to 30% too narrow, by our tests."], "structure": {"cell": {"a": 5.278, "b": 8.757, "c": 10.483, "beta": 119.88}, "sites": [["Rb", "4e", 0.0035, 0.0054, 0.2705], ["Li", "4e", 0.3343, 0.6804, 0.591], ["S", "4e", 0.3293, 0.2051, 0.076], ["O", "4e", 0.0444, 0.2353, 0.5503], ["O", "4e", 0.335, 0.0375, 0.0908], ["O", "4e", 0.3673, 0.2476, 0.9495], ["O", "4e", 0.4295, 0.7279, 0.788]], "relaxed_in": "r²SCAN", "starting_structure": "a measured one from the Crystallography Open Database"}, "values": {"net_doping_per_cm3": [1e+18, 1e+19, 1e+20, 1e+21], "seebeck_coefficient_microvolt_per_K": {"300 K": [-421, -229, -77, null], "600 K": [-511, -315, -137, null], "900 K": [-565, -368, -181, null]}, "seebeck_coefficient_with_scattering_by_density_of_states_microvolt_per_K": {"300 K": [-377, -188, -52, null], "600 K": [-465, -270, -99, null], "900 K": [-516, -320, -138, null]}, "seebeck_coefficient_by_axis_microvolt_per_K": {"best conducting": {"300 K": [null, null, -78, null], "600 K": [-512, -316, -138, null], "900 K": [-566, -369, -182, null]}, "second": {"300 K": [null, null, -77, null], "600 K": [-512, -315, -137, null], "900 K": [-565, -368, -181, null]}, "third": {"300 K": [-421, -229, -77, null], "600 K": [-510, -314, -136, null], "900 K": [-564, -367, -181, null]}}, "conductivity_over_relaxation_time_1e18_per_ohm_m_s": {"300 K": [0.049, 0.49, 4.7, null], "600 K": [0.048, 0.47, 4.6, null], "900 K": [0.046, 0.46, 4.5, null]}, "conductivity_over_relaxation_time_by_axis_1e18_per_ohm_m_s": {"best conducting": {"300 K": [null, null, 4.9, null], "600 K": [0.049, 0.49, 4.8, null], "900 K": [0.048, 0.48, 4.8, null]}, "second": {"300 K": [null, null, 4.8, null], "600 K": [0.049, 0.48, 4.7, null], "900 K": [0.047, 0.47, 4.6, null]}, "third": {"300 K": [0.046, 0.46, 4.4, null], "600 K": [0.045, 0.45, 4.3, null], "900 K": [0.043, 0.43, 4.2, null]}}, "fermi_level_above_the_conduction_band_bottom_eV": {"300 K": [-0.06, 0.01, 0.13, null], "600 K": [-0.18, -0.05, 0.11, null], "900 K": [-0.31, -0.13, 0.08, null]}, "conductivity_mass_in_electron_masses": {"300 K": [0.58, 0.58, 0.6, null], "600 K": [0.59, 0.59, 0.61, null], "900 K": [0.61, 0.61, 0.62, null]}, "seebeck_mass_in_electron_masses": {"300 K": [0.57, 0.57, 0.58, null], "600 K": [0.57, 0.57, 0.58, null], "900 K": [0.58, 0.58, 0.59, null]}, "highest_power_factor_over_relaxation_time_1e10_W_per_m_K2_s": {"300 K": 3.2, "600 K": 8.7, "900 K": 16}, "doping_at_that_power_factor_per_cm3": {"300 K": 4e+19, "600 K": 1e+20, "900 K": 2e+20}, "seebeck_coefficient_at_that_power_factor_microvolt_per_K": {"300 K": -133, "600 K": -134, "900 K": -131}, "gap_of_these_bands_eV": 7.22}, "ground_state": {"method": "r²SCAN", "program": "dft", "energy_above_hull_meV_per_atom": 0, "magnetic_order": "none"}, "notes_on_the_results": {"notes": ["The bands are r²SCAN's, corrected by a fit to HSE06's own levels at 36 k-points. Near the edges the fit misses a point that is left out of it by about 1 meV, on average.", "The bands have a gap of 7.22 eV, against a gap of 6.11 eV in r²SCAN with spin–orbit coupling.", "Within 0.3 eV of their bottom, the conduction bands have minima at Γ (one valley).", "The sums count the calculated bands' states within 1.2 eV of the band edges, with BoltzTraP2's limit on the Fermi function's argument (fd._FD_XMAX) set to 60. For the second set, our script finds the mean squared velocity at each energy in bins of 0.005 meV, on up to eight randomly shifted k-meshes.", "BoltzTraP2 interpolated the bands from 368 k-points that symmetry leaves distinct, and misses further points near the edges by about 1 meV. The crystal's lattice planes lie up to 9.1 Å apart, so each k-point near a band edge was put on a line of 12 across the zone, at right angles to those planes. As a check, the sums were repeated with lines of half as many, and with a Fourier series that is smoother from one line to the next, each time with other random shifts. That changes the given tables of Seebeck coefficients and conductivities by 5% or less, with a coefficient's size taken as at least 86 μV/K and at most 500. Any that it changes by over 5%, or doesn't give, is null, as is an axis's coefficient wherever its conductivity is. So is any mass or power factor that rests on one, or itself changes by over 10%, or whose best doping isn't settled.", "A Seebeck coefficient is also null where the Fermi level would lie over 0.5 eV beyond the gap, which wasn't calculated."]}, "run_times": {"this_property": ["r²SCAN+SOC single point with band energies, 4 runs (28 atoms, 24 k-points): from 19 s (bands at 6 k-points) to 78 s (bands at 86 k-points) on 16 vCPUs (AMD EPYC), summing to 3.0 min.", "Gaussian-process model of a hybrid's correction to the bands, 3 runs: 1 to 2 s each on 4 vCPUs, summing to 4 s.", "HSE06+SOC single point with band energies, 2 runs (28 atoms, 8 k-points, light settings): 83 s (bands at 12 k-points) and 84 s (bands at 18 k-points) on 32 vCPUs (AMD EPYC).", "r²SCAN+SOC single point with band energies, 3 runs (28 atoms, 24 k-points): from 2.6 min (bands at 86 k-points) to 4.4 min (bands at 85 k-points) on 16 vCPUs (Intel Xeon), summing to 10 min.", "BoltzTraP2, band interpolation and Boltzmann transport, 3 runs (28 atoms, 14 bands): from 18 s to 21 s (both of those: 368 irreducible k-points) on 4 vCPUs (AMD EPYC), summing to 59 s.", "BoltzTraP2, band interpolation and search for valleys (28 atoms, 14 bands, 118 irreducible k-points): 3 s on 4 vCPUs (AMD EPYC).", "Together these used 5.0 vCPU-hours."]}}